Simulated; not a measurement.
{"formula": "AgNiF3", "space_group": "Cmcm", "property": "refractive index and optical absorption", "method": {"name": "r²SCAN+U by independent particles, moved to HSE06's gap, without excitons, local fields, phonons or spin–orbit coupling", "program": "dft", "known_error": "We have no test on magnets, and in our tests on 54 other crystals with direct gaps over 1.2 eV, it missed the refractive index measured below the gap by 3% on average."}, "notes": ["In a magnet one shift for all transitions is crude, and those within an ion's own shell, which colour many such crystals, are missing.", "The onsets share the error of HSE06's gap. In our tests on 44 magnetic insulators of 3d metals, HSE06 missed the measured gap, mostly an edge of absorption, by 0.7 eV on average, and was usually too wide.", "The remaining notes are on the crystal's structure and ground state.", "In our tests on five chlorides and bromides, the gap in r²SCAN with a U was up to 1.5 eV too narrow. We have tested no fluoride, whose gap may be several eV too narrow.", "r²SCAN+U can choose the wrong magnetic order, or give one to a crystal that really has none."], "caution": "The crystal's structure or ground state is in some doubt; see the notes after the results.", "values": {"refractive_index_at_long_wavelengths": 1.68, "electronic_permittivity": 2.82, "refractive_index_at_589_nm": 1.7, "refractive_index_at_589_nm_by_polarisation": {"along a": 1.72, "along b": 1.69, "along c": 1.68}, "birefringence_at_long_wavelengths": 0.039, "birefringence_at_589_nm": 0.042, "abbe_number": 49, "onset_of_direct_absorption_at_1_per_μm_eV": 4.82, "onset_above_band_gap_eV": 1.1, "onset_of_direct_absorption_at_10_per_μm_eV": 5.92, "direct_absorption_at_589_nm_per_μm": 0, "efficiency_of_an_ideal_solar_cell_0.5_μm_thick_by_direct_absorption_percent": 0.0}, "structure": {"cell": {"a": 3.009, "b": 10.575, "c": 7.586}, "sites": [["Ag", "4c", 0, 0.2548, 0.25], ["Ni", "4a", 0, 0, 0], ["F", "4c", 0, 0.9455, 0.25], ["F", "8f", 0, 0.3755, 0.5436]], "relaxed_in": "r²SCAN+U (U = 2.4 eV on Ni)", "starting_structure": "a calculated one from the Materials Project"}, "ground_state": {"method": "r²SCAN+U", "program": "dft", "energy_above_hull_meV_per_atom": 7, "magnetic_order": "antiferromagnetic"}, "notes_on_the_results": {"notes": ["Every transition is moved up by 1.47 eV, which makes the least direct gap 3.97 eV, as in HSE06. The band gap in HSE06 is 3.72 eV, and without phonons nothing is absorbed between the two.", "The transition across r²SCAN+U's least direct gap, at Γ, is forbidden or nearly so: its Kane energy 2|p|²/m is under 0.01 eV. The first transition at that point whose mean Kane energy is 1 eV or more lies 2.30 eV higher.", "Direct absorption that is under 1 per μm, but can still matter in a thick piece, begins at the least direct gap of 3.97 eV.", "Some polarisation reaches 1 per μm at 4.69 eV, and at 4.92 eV all of them do, a spread of 0.23 eV. By axis, it is first reached at 4.92 eV along a, 4.69 eV along b and 4.91 eV along c.", "Up to 11 eV, the mean ε₂, smoothed, has peaks of 1.3 at 6.5 eV, 1.7 at 7.5 eV and 2.0 at 9.6 eV.", "The remaining notes are on the crystal's structure and ground state.", "The crystal lies 7 meV per atom above another structure of this formula, one from our own calculations in space group Pnma."]}, "run_times": {"this_property": ["HSE06 single point with band energies (10 atoms, 81 k-points, bands at 6 k-points, spin-polarised): 35 s on 16 vCPUs (AMD EPYC).", "r²SCAN+U single point with independent-particle optics, 2 runs (10 atoms, 320 k-points, spin-polarised): 22 s (1 k-point for the optics, 26 empty bands) and 3.2 min (38 empty bands) on 16 vCPUs (AMD EPYC).", "Together these used 66 vCPU-minutes."]}}